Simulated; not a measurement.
{"formula": "Hf2FeRu", "space_group": "P4/mmm", "property": "Bader charges", "method": {"name": "r²SCAN, with Bader's analysis of the density", "program": "our DFT code", "known_error": "In our tests on over 100 crystals, our DFT code's and VASP's mean charges of an element differed by 0.01 e in the median, and by about 0.3 e at most, in perchlorates, where our DFT code's match a calculation with all the electrons."}, "notes": ["A Bader charge is not an oxidation state: in a salt it's usually smaller, and in an alloy it also counts how the atoms share the space.", "Our own script averages the atoms' charges, and gives any maximum of the density on a bond between two like atoms of a non-metal or metalloid to those atoms.", "Electrons between the atoms, as in an electride, count as an atom's unless the density has a maximum there.", "The values leave out spin–orbit coupling.", "The remaining notes are on the crystal's structure and ground state.", "r²SCAN puts the magnetic metals Cr, Fe and Co too low in energy beside many of their compounds, so one that has been made can seem unstable, most of all where that element is among its competing phases.", "r²SCAN can give a metal moments that are too large, or that the real one lacks, and can choose the wrong order."], "values": {"mean_charges_e": {"Hf": 1.43, "Fe": -1.23, "Ru": -1.62}, "mean_basin_volumes_Å3": {"Hf": 13.4, "Fe": 17.1, "Ru": 20.9}}, "structure": {"cell": {"a": 3.195, "c": 6.343}, "sites": [["Hf", "2g", 0, 0, 0.2433], ["Fe", "1c", 0.5, 0.5, 0], ["Ru", "1d", 0.5, 0.5, 0.5]], "relaxed_in": "r²SCAN", "starting_structure": "a calculated one from the Alexandria database"}, "ground_state": {"method": "r²SCAN", "program": "our DFT code", "energy_above_hull_meV_per_atom": 34, "magnetic_order": "antiferromagnetic"}, "run_times": {"this_property": ["Our DFT code, r²SCAN single point with Bader charges (8 atoms, 1,734 k-points, spin-polarised): 23 s on 16 vCPUs (AMD EPYC)."]}}